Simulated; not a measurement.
{"formula": "WO(P2O7)", "space_group": "Pnma", "property": "Seebeck coefficient against doping and temperature", "of": {"carriers": "electrons"}, "method": {"name": "Boltzmann equation at a constant relaxation time, on r²SCAN's bands with spin–orbit coupling and without rVV10", "program": "The DFT code and BoltzTraP2 26.3.1", "known_error": "In our only tests with gaps over 1 eV in r²SCAN, on three oxides and TiCoSb, whose gaps reach 2.2 eV, it fell short of all 14 measured coefficients, typically by a third. Our checks add no k-points between the lines that a note describes, so a value can occasionally be off by several times what they show, above all where many bands cross near an edge, as in a supercell."}, "notes": ["Each mass is that of one parabolic band with as many electrons and the same conductivity or Seebeck coefficient.", "While one sign of carrier conducts, the coefficient depends on how the relaxation time changes with energy, and not on its length. The second set of values has scattering in proportion to the density of states, which in doped crystals missed measurements by more, nearly always falling short, and sometimes had the wrong sign.", "The highest power factor is sought among the dopings of 10¹⁷ to 10²¹ per cm³ that give the coefficient the carriers' own sign, and leave the Fermi level within 0.5 eV of the gap.", "Doping only moves the Fermi level in the static crystal's bands, which is crude at 10²¹ per cm³. Phonon drag and polarons are left out, and whether the crystal can be so doped or so heated isn't calculated.", "The remaining notes are on the crystal's structure and ground state.", "A real form can lie above another if it is made at high pressure or temperature. DFT can also misrank two forms, as r²SCAN puts rutile above anatase, and hcp Co above bcc.", "The gap in r²SCAN+rVV10 is typically 20 to 30% too narrow, by our tests."], "caution": "Some of these results are doubtful; see the notes after them.", "structure": {"cell": {"a": 16.354, "b": 5.164, "c": 6.64}, "sites": [["W", "4c", 0.1254, 0.25, 0.1158], ["P", "4c", 0.3333, 0.25, 0.2854], ["P", "4c", 0.4254, 0.25, 0.9001], ["O", "4c", 0.0131, 0.25, 0.6371], ["O", "4c", 0.0243, 0.25, 0.0697], ["O", "4c", 0.2546, 0.25, 0.173], ["O", "4c", 0.4065, 0.25, 0.134], ["O", "8d", 0.1248, 0.5143, 0.318], ["O", "8d", 0.1556, 0.5104, 0.9171]], "relaxed_in": "r²SCAN+rVV10", "starting_structure": "a calculated one from the Materials Project"}, "values": {"net_doping_per_cm3": [1e+18, 1e+19, 1e+20, 1e+21], "seebeck_coefficient_microvolt_per_K": {"300 K": [-711, -513, -316, -122], "600 K": [-758, -560, -361, -157], "900 K": [-777, -578, -379, -175]}, "seebeck_coefficient_with_scattering_by_density_of_states_microvolt_per_K": {"300 K": [-691, -493, -302, -145], "600 K": [-777, -579, -381, -184], "900 K": [-800, -601, -403, -199]}, "seebeck_coefficient_by_axis_microvolt_per_K": {"a": {"300 K": [-597, -399, -201, -6], "600 K": [-655, -456, -257, -51], "900 K": [-684, -485, -286, -80]}, "b": {"300 K": [-713, -515, -318, -123], "600 K": [-759, -560, -362, -158], "900 K": [-777, -579, -380, -175]}, "c": {"300 K": [-615, -417, -217, -8], "600 K": [-660, -462, -262, -48], "900 K": [-682, -484, -284, -71]}}, "conductivity_over_relaxation_time_1e18_per_ohm_m_s": {"300 K": [0.019, 0.19, 1.9, 18], "600 K": [0.018, 0.18, 1.8, 17], "900 K": [0.017, 0.17, 1.7, 16]}, "conductivity_over_relaxation_time_by_axis_1e18_per_ohm_m_s": {"a": {"300 K": [0.00022, 0.0021, 0.019, 0.066], "600 K": [8.4e-05, 0.00083, 0.0078, 0.042], "900 K": [5e-05, 0.0005, 0.0047, 0.03]}, "b": {"300 K": [0.056, 0.56, 5.6, 55], "600 K": [0.053, 0.53, 5.3, 52], "900 K": [0.05, 0.5, 5.0, 49]}, "c": {"300 K": [0.00088, 0.0087, 0.079, 0.32], "600 K": [0.00037, 0.0037, 0.035, 0.2], "900 K": [0.00022, 0.0022, 0.021, 0.14]}}, "fermi_level_above_the_conduction_band_bottom_eV": {"300 K": [-0.15, -0.09, -0.03, 0.05], "600 K": [-0.35, -0.23, -0.11, 0.04], "900 K": [-0.56, -0.38, -0.2, 0.01]}, "conductivity_mass_in_electron_masses": {"300 K": [1.5, 1.5, 1.5, 1.5], "600 K": [1.6, 1.6, 1.6, 1.6], "900 K": [1.7, 1.7, 1.7, 1.7]}, "seebeck_mass_in_electron_masses": {"300 K": [5.4, 5.4, 5.4, 4.6], "600 K": [3.9, 3.9, 3.8, 3.3], "900 K": [3.0, 3.0, 3.0, 2.6]}, "highest_power_factor_over_relaxation_time_1e10_W_per_m_K2_s": {"300 K": 31, "600 K": 44, "900 K": 50}, "doping_at_that_power_factor_per_cm3": {"300 K": 6e+20, "600 K": 7e+20, "900 K": 9e+20}, "seebeck_coefficient_at_that_power_factor_microvolt_per_K": {"300 K": -172, "600 K": -185, "900 K": -189}, "gap_of_these_bands_eV": 2.52}, "ground_state": {"method": "r²SCAN+rVV10", "program": "dft", "energy_above_hull_meV_per_atom": 14, "magnetic_order": "none"}, "notes_on_the_results": {"notes": ["The bands have a gap of 2.52 eV, against a gap of 2.53 eV without spin–orbit coupling.", "The sums count the calculated bands' states within 1.2 eV of the band edges, with BoltzTraP2's limit on the Fermi function's argument (fd._FD_XMAX) set to 60. For the second set, our script finds the mean squared velocity at each energy in bins of 0.005 meV, on up to eight randomly shifted k-meshes.", "BoltzTraP2 interpolated the bands from 432 k-points that symmetry leaves distinct, and misses further points near the edges by about 1 meV. The crystal's lattice planes lie up to 16.4 Å apart, so each k-point near a band edge was put on a line of 16 across the zone, at right angles to those planes. As a check, the sums were repeated with lines of half as many, and with a Fourier series that is smoother from one line to the next, each time with other random shifts. That changes the given tables of Seebeck coefficients and conductivities by 3% or less, with a coefficient's size taken as at least 86 μV/K and at most 500.", "The values without an axis are for grains of all orientations side by side. It can conduct under 5% as well along a and along c as it does at best, so the coefficient there is of little use.", "The remaining notes are on the crystal's structure and ground state.", "The crystal lies 14 meV per atom above another structure of this formula, one from the Materials Project in space group C2/m."]}, "run_times": {"this_property": ["r²SCAN single point (44 atoms, 18 k-points): 23 s on 4 vCPUs (AMD EPYC).", "r²SCAN single point (44 atoms, 72 k-points): 15 s on 16 vCPUs (AMD EPYC).", "r²SCAN single point with band energies (44 atoms, 18 k-points, bands at 48 k-points): 21 s on 16 vCPUs (AMD EPYC).", "r²SCAN single point with band energies (44 atoms, 18 k-points, bands at 4 k-points): 22 s on 4 vCPUs (AMD EPYC).", "r²SCAN+SOC single point with band energies, 3 runs (44 atoms, 18 k-points): from 58 s (bands at 22 k-points) to 2.6 min (bands at 60 k-points) on 16 vCPUs, summing to 5.2 min.", "r²SCAN+SOC single point with band energies, 2 runs (44 atoms, 18 k-points): 5.0 min (bands at 132 k-points) and 8.2 min (bands at 133 k-points) on 16 vCPUs (Intel Xeon).", "BoltzTraP2, band interpolation and Boltzmann transport, 3 runs (44 atoms, 21 bands): from 10 s (228 irreducible k-points) to 18 s (432 irreducible k-points) on 4 vCPUs (AMD EPYC), summing to 45 s.", "Together these used 5.2 vCPU-hours."]}}